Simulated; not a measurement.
{"formula": "SrZn2Ga6", "space_group": "P4/mmm", "property": "orbital make-up of the electronic states", "method": {"name": "r²SCAN, with Löwdin's projections of the states", "program": "our DFT code", "known_error": "In our tests on 61 crystals, our DFT code and VASP agreed within 0.05 eV on a centre and 1 point on a share nine times in ten, but another choice of orbitals often changes a share by 10 to 60% of itself, and typically moves a centre by 0.1 eV, or by 0.3 for an early metal's d and 0.7 for a metal's p."}, "notes": ["Our DFT code projects the states on free atoms' orbitals, made orthogonal by Löwdin's method, and our own script averages over energy, so counts and shares are approximate.", "A shell's centre is the mean energy of the middle 80% of its filled states, over all its element's atoms, and its marks are the means around their 10% and 90% points. Its count includes its share of the bonds, so a formally empty shell has one too.", "In our tests against measurement (in arXiv:1505.05245 and arXiv:2007.11150), r²SCAN put the d states of Zn and Cd 1.6 to 3.2 eV too high.", "Energies are from the Fermi level, and states are counted down to −17 eV. A shell may have gaps between its marks, so its centre is a mean and needn't be a level. Weight in a distant band can pull a mark far out, and the centre too.", "Densities of states are of both spins, and are converged to about 5%, except beside narrow peaks and in dips. Those at the Fermi level are averaged over about 0.1 eV, so beside a steep edge they take in its tail.", "The rest of the states lies in shells that aren't named, such as most elements' outer s, or in no orbital, as between the atoms. Most metals' empty p shells aren't projected on, so their neighbours' counts and shares take in part of that weight.", "The empty d shell of Sr is projected on for the shares, and not for the counts.", "The d shell of Sr is wide enough to take in part of the neighbours' states, so its weight at the Fermi level can be too high."], "values": {"filled_shells": {"Zn 3d": {"electrons_per_atom": 10.0, "centre_eV": -7.74, "lower_mark_eV": -8.1, "upper_mark_eV": -7.4}, "Ga 4s": {"electrons_per_atom": 1.3, "centre_eV": -5.67, "lower_mark_eV": -10.3, "upper_mark_eV": -1.5}, "Ga 4p": {"electrons_per_atom": 2.2, "centre_eV": -3.92, "lower_mark_eV": -9.1, "upper_mark_eV": -0.7}}, "states_at_the_fermi_level_per_eV_per_atom": 0.3, "mean_states_per_eV_per_atom_in_ranges_from_the_fermi_level": {"−1.5 to 0 eV": 0.33, "−0.3 to 0 eV": 0.29, "0 to 0.3 eV": 0.34, "0 to 1.5 eV": 0.33}, "shares_at_the_fermi_level_percent": {"Ga 4p": 60, "Ga 4s": 18, "Sr 4d": 10, "Zn 3d": 1, "the rest": 12}, "states_at_the_fermi_level_per_eV_per_atom_of_its_element": {"Sr 4d": 0.27, "Zn 3d": 0.011, "Ga 4s": 0.08, "Ga 4p": 0.27}}, "structure": {"cell": {"a": 4.798, "c": 7.627}, "sites": [["Sr", "1a", 0, 0, 0], ["Zn", "2h", 0.5, 0.5, 0.1585], ["Ga", "1b", 0, 0, 0.5], ["Ga", "1d", 0.5, 0.5, 0.5], ["Ga", "4i", 0, 0.5, 0.317]], "relaxed_in": "r²SCAN", "starting_structure": "a calculated one from the Alexandria database"}, "ground_state": {"method": "r²SCAN", "program": "our DFT code", "energy_above_hull_meV_per_atom": 125, "magnetic_order": "none"}, "notes_on_the_results": {"notes": ["Within 1.5 eV of the Fermi level the density of states, per eV and atom and averaged over about 0.1 eV, is highest (0.42) at +1.30 eV. Within 1.5 eV of the Fermi level it is lowest (0.25) at −0.70 eV."]}, "run_times": {"this_property": ["Our DFT code, r²SCAN single point with density of states, 2 runs (9 atoms, 320 k-points, 1,764-point k-mesh for the density of states): 17 to 18 s each on 16 vCPUs (AMD EPYC).", "Of these, the runs added for the analysis of the shells (methods run: r²SCAN) used 4.5 vCPU-minutes.", "Of these, the runs added for the analysis of the Fermi level (methods run: r²SCAN) used 4.8 vCPU-minutes.", "A calculation may also rest on runs that weren't added for it."]}}